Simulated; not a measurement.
{"formula": "HgMn(SCN)4", "space_group": "I-4", "property": "Bader charges", "method": {"name": "r²SCAN, with Bader's analysis of the density", "program": "our DFT code", "known_error": "In our tests on over 100 crystals, our DFT code's and VASP's mean charges of an element differed by 0.01 e in the median, and by about 0.3 e at most, in perchlorates, where our DFT code's match a calculation with all the electrons."}, "notes": ["A Bader charge is not an oxidation state: in a salt it's usually smaller, and in an alloy it also counts how the atoms share the space.", "Our own script averages the atoms' charges, and gives any maximum of the density on a bond between two like atoms of a non-metal or metalloid to those atoms.", "The values leave out spin–orbit coupling.", "The remaining notes are on the crystal's structure and ground state.", "r²SCAN can choose the wrong magnetic order, or give one to a crystal that really has none."], "caution": "The crystal's structure or ground state is in some doubt; see the notes after the results.", "structure": {"cell": {"a": 11.345, "c": 4.422}, "sites": [["Hg", "2a", 0, 0, 0], ["Mn", "2c", 0, 0.5, 0.25], ["C", "8g", 0.0785, 0.271, 0.8799], ["N", "8g", 0.0481, 0.3565, 0.0048], ["S", "8g", 0.1237, 0.1534, 0.7003]], "relaxed_in": "r²SCAN", "starting_structure": "a calculated one from the Materials Project"}, "values": {"mean_charges_e": {"Hg": 0.64, "Mn": 1.58, "C": 0.59, "N": -1.44, "S": 0.3}, "mean_basin_volumes_Å3": {"Hg": 23.6, "Mn": 12.7, "C": 11.6, "N": 20.9, "S": 29.1}}, "ground_state": {"method": "r²SCAN", "program": "our DFT code", "energy_above_hull_meV_per_atom": 260, "magnetic_order": "antiferromagnetic"}, "notes_on_the_results": {"notes": ["The remaining notes are on the crystal's structure and ground state.", "Without a U, the gap in r²SCAN of a compound with moments on an open d shell can be several times too narrow."]}, "run_times": {"this_property": ["Our DFT code, r²SCAN single point with Bader charges (28 atoms, 80 k-points, spin-polarised): 53 s on 16 vCPUs (AMD EPYC)."]}}